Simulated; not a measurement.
{"film": "amorphous In–Ga oxide (In:Ga = 3:1)", "defect": "one added H", "method": "Plane-wave PAW DFT in VASP 6.6.1, with the potentials In_d, Ga_d_GW, Zn, O and H, at 450 eV, in a periodic amorphous cell of about 72 metal atoms, made self-consistent at the one k-point (¼, ¼, ¼). Each run begins with a rough one in PBEsol, which in a charged cell gives a BRMIX warning, as it starts from neutral atoms. Every run is a single point at a structure that r²SCAN relaxed in our DFT code, in a cell that a learned potential had quenched. A defect's structure is a minimum from a search about one site. It needn't be the lowest there, nor its charge the stable one. The cell has one defect for about 100 O, and a uniform background cancels any charge. Its O are matched to the perfect film's by the least movement, which also names any vacant site, and a distance from the defect is from the nearest of that site and its H. r²SCAN and LAK are meta-GGAs, and HSE06 is a screened hybrid. A shift is a core electron's binding energy, as XPS sees it, less its element's mean in the perfect cell. An initial-state shift has no hole, and is that of the depth of r²SCAN's 1s level, for the metals too. A shift with the hole comes from the cost in total energy of taking an electron from one atom's O 1s, In 3d, Ga 2p or Zn 2p shell and out of the cell, while the valence electrons relax, without spin, and the atoms and the other core electrons are held. That cost less the 1s level's depth is set against its mean over eight O, or two atoms of that metal, drawn at random from the perfect cell, and the difference is added to the initial-state shift. A defect's cell is aligned with the perfect one on the levels of the half of the atoms that lie furthest from the defect. The atoms described are any hydroxyl's O, the nearest metal to any H on metal and, where electrons are trapped, the nearby metal or pair of metals whose spheres gain most s electrons in r²SCAN. Beside an H, those must also match the metals that hold the electrons in our DFT code. If that leaves no O or no metal, the most changed one is added, which is that within 4 Å whose 1s level the defect moves most, up or down. In, Ga and Zn count as bonded to O within 2.65, 2.35 and 2.5 Å, and to H within 2.45, 2.2 and 2.25, and H to O within 1.3.", "film's_making": "The film is modelled by 8 cubic, periodic and stoichiometric cells of 180 atoms, with no surface and no hydrogen of their own. A learned potential cooled each from a melt, at 10 K/ps from 1,900 to 700 K, at no pressure. r²SCAN relaxed the cells to zero pressure, though a cube keeps a shear stress of about 1 GPa, and aged them: it put a vacancy (neutral, and +2) or a proton at each O, or a hydride beside each metal atom, relaxed, undid that and relaxed again, and kept any form that was over 0.04 eV lower with no O–O or metal–metal bond. A wider search can still find lower ones. A sputtered or ALD film isn't made so, and its structure may differ.", "known_errors": "An initial-state shift can have the wrong sign beside a defect: in our first 450 or so defects, r²SCAN's hole added 0.4 to 1.0 eV at a hydroxyl, and took 0.3 to 1.0 eV from a metal with trapped electrons, 0.2 ± 0.1 from a hydride's metal and 0.1 ± 0.2 from an O beside a vacancy. Beside a charged defect that was alone, with no free carriers, the shifts would be roughly 0.2 eV higher for each positive charge and lower for each negative one, which can be 100% of them, and that isn't added. The few drawn atoms leave the zero of the shifts with a hole unsure by about 0.04 eV, or 8% of a shift of 0.5 eV. In five defects' cells, a cutoff of 600 eV or four k-points moved r²SCAN's shifts by at most 0.01 eV, or 2% of their mean size. Between gases, such shifts were within about 5% of those of PySCF with all electrons, though each metal had only two or three gases. No larger cell was tried, and no second code has repeated a film.", "lab_check": "Against hydroxyls' measured O 1s shifts in eight crystalline hydroxides and oxyhydroxides, r²SCAN's were 14% (0.16 eV) off on average, mostly too small, which passes our bar of 25%. LAK's and HSE06's were 12% off. In amorphous InGaZnO₄, ZnGa₂O₄ and ZnAl₂O₄, seven separations of O 1s from a metal's line, less the same in that metal's own oxide, were 92% (0.23 eV) off in r²SCAN, which misses that bar, though the sources themselves scatter by 0.1 to 0.3 eV. The shifts of metal–metal bonds in GaSe and InSe had the right sign and were 33% too small, but are too few for a test. No shift at a vacancy or a hydride was checked.", "series": "XPS shifts: added H atoms in amorphous In–Ga oxide (In:Ga = 3:1)", "cell": {"name": "cell 1, site 102", "atoms_with_no_defect": "In54 Ga18 O108", "side_Å": 13.27, "film's_density_g/cm³": 6.51}, "charge": "−1", "hydrogen_is": "H on metal", "atoms_within_4_Å_of_the_defect_or_described_below,_by_their_numbers_in_this_cell,_xyz_in_Å": "H 180: 0.00 0.00 0.00; In 6: 0.77 -0.40 -1.54; In 48: 0.81 -0.89 1.65; O 159: -0.02 0.92 2.46; O 127: 1.37 2.37 0.35; O 174: 2.63 -0.17 0.86; O 165: -0.93 -1.60 -2.15; O 141: 1.10 -2.63 0.35; O 124: -2.55 -1.40 0.58; O 178: -0.08 0.80 -3.07; O 102: -2.74 1.33 1.29; Ga 56: 0.40 2.70 1.92; Ga 70: 2.99 1.56 0.71; O 121: 2.79 0.22 -2.03; Ga 61: -3.43 -0.13 -0.40; O 119: -2.84 1.25 -1.53; O 157: -0.51 -2.20 2.64; Ga 57: -1.84 0.88 2.88; O 156: 1.62 -2.17 -2.39; In 32: -2.21 2.87 -0.17; In 42: -2.10 -2.84 -0.95; In 52: -1.95 -0.23 -3.33; O 132: -0.65 3.65 -1.23", "about_this_form": ["This form came from a search for H on metal, which usually isn't the lowest at this charge: in r²SCAN a hydroxyl beside a metal–metal bond is often lower.", "The film doesn't go back once this defect is undone, so its changes include a lasting rearrangement."], "atoms": [{"line": "O 1s of atom 178", "is": "the most changed O within 4 Å", "neighbours_(and_how_many_O_each_metal_has)": "Ga at 1.88 Å (5 O), In at 2.13 Å (4 O), In at 2.15 Å (7 O)", "from_the_defect_Å": 3.18, "in_the_perfect_film": "Ga at 1.92 Å (5 O), In at 2.08 Å (5 O), In at 2.11 Å (5 O)", "moved_from_there_Å": 0.14, "initial-state_shift_in_r²SCAN_eV": -0.53, "of_which_the_change_from_the_perfect_film_eV": -0.49, "shift_with_the_hole_eV": {"r²SCAN": -0.47, "LAK": -0.46, "HSE06": -0.52}}, {"line": "In 3d of atom 6", "is": "the nearest metal to an H on metal", "neighbours": "O at 2.13, 2.14, 2.16 and 2.18 Å; H at 1.77 Å; nearest metal In at 3.18 Å", "from_the_defect_Å": 1.77, "in_the_perfect_film": "O at 2.08, 2.09, 2.11, 2.14 and 2.55 Å; nearest metal In at 3.11 Å", "moved_from_there_Å": 0.47, "initial-state_shift_in_r²SCAN_eV": 0.03, "of_which_the_change_from_the_perfect_film_eV": -0.17, "shift_with_the_hole_eV": {"r²SCAN": -0.09, "LAK": -0.11, "HSE06": -0.12}}], "other_atoms_within_4_Å": {"columns": "the atom (and its neighbours), its distance from the defect in Å, its initial-state shift in r²SCAN, and the change in that from the perfect film, in eV", "rows": ["In 48 (5 O and 1 H, was 6 O) 2.05 -0.18 0.37", "O 159 (InGa2) 2.62 0.32 0.14", "O 127 (Ga3) 2.76 0.49 -0.28", "O 174 (In2Ga, was In3Ga) 2.78 -0.13 -0.33", "O 165 (In4, was In3) 2.84 -0.50 -0.42", "O 141 (In3) 2.87 -0.43 0.20", "O 124 (In2Ga, was In3Ga) 2.97 -0.50 -0.16", "O 102 (In2Ga2) 3.31 0.06 -0.16", "Ga 56 (4 O) 3.34 0.01 0.01", "Ga 70 (4 O) 3.45 0.24 -0.18", "O 121 (In2Ga) 3.46 -0.14 0.18", "Ga 61 (5 O) 3.46 -0.25 -0.16", "O 119 (In3Ga, was In2Ga) 3.46 0.18 0.34", "O 157 (In4) 3.48 -0.24 -0.01", "Ga 57 (4 O) 3.53 -0.29 -0.02", "O 156 (In4) 3.61 -0.32 -0.13", "In 32 (5 O, was 6 O) 3.63 0.08 0.04", "In 42 (6 O) 3.66 -0.36 -0.42", "In 52 (7 O, was 5 O) 3.86 0.05 -0.30", "O 132 (In2Ga) 3.91 -0.31 -0.02"]}, "initial-state_shifts_in_r²SCAN_of_the_cell's_108_O": {"mean_change_from_the_perfect_film_of_the_13_within_4_Å_eV": -0.09, "greatest_eV": {"here": 1.29, "at_the_same_sites_in_the_perfect_film": 1.23}, "number_over_+0.8_eV": {"here": 3, "at_the_same_sites_in_the_perfect_film": 3}}, "rough_addition_to_the_shifts_beside_the_defect_if_it_were_alone,_with_no_background_or_free_carriers,_as_a_point_charge_in_the_film's_calculated_static_permittivity_eV": -0.17, "mean_seconds_for_one_hole_on_16_vCPUs,_with_the_last_two_starting_from_r²SCAN's_orbitals": {"the start in PBEsol": 324, "r²SCAN": 508, "LAK": 782, "HSE06": 3048}, "run_times": ["r²SCAN ground state, with core levels and field gradients, in VASP, 2 runs (180 to 181 atoms): 614 to 640 s each on 16 vCPUs (Intel Xeon).", "single points with a core hole in r²SCAN, then LAK, then HSE06, in VASP, 2 runs (181 atoms): 4,272 to 5,055 s each on 16 vCPUs (AMD EPYC).", "LAK ground state, with core levels and field gradients, in VASP (181 atoms): 1,183 s on 16 vCPUs (AMD EPYC).", "HSE06 ground state, with core levels and field gradients, in VASP (181 atoms): 3,094 s on 16 vCPUs (Intel Xeon)."]}